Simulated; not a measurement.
{"formula": "Ge0.633Hg0.367Te", "space_group": "R3m", "property": "random alloy", "of": {"alloy": "Ge1-xHgxTe", "x": 0.367}, "method": {"name": "r²SCAN+rVV10 on a special quasirandom cell of 60 atoms, at 0 K and without the entropy of mixing", "program": "Our DFT code, and icet 4.0 for the arrangement", "known_error": "We have no test on such alloys, and in our tests on eight alloys of two metals, the mixing energy missed the measured or fitted one by 17 meV per atom on average, and by 48 in Cu–Au."}, "notes": ["Neither end member was found to have moments, and the cell was calculated without spin.", "The distances are means over each shared site's 6 nearest atoms.", "Our list of phases has no other structure of this formula, so none was compared."], "caution": "Some of these results are doubtful; see the notes after them.", "values": {"mixing_energy_meV_per_atom": 5.6, "interaction_parameter_eV_per_shared_site": 0.049, "formation_energy_eV_per_atom": -0.047, "density_g_per_cm3": 7.49, "volume_Å3_per_atom": 27.39, "volume_above_vegards_law_percent": 0.3, "mean_nearest_neighbour_distances_Å": {"Ge–Te": 3.0, "Hg–Te": 3.07}}, "structure": {"cell": {"a": 4.218, "c": 10.672}, "sites": [[{"Ge": 0.633, "Hg": 0.367}, "3a", 0, 0, 0], ["Te", "3a", 0, 0, 0.4757]], "relaxed_in": "r²SCAN+rVV10", "starting_structure": "one between the relaxed GeTe and HgTe, both begun in the structure of GeTe, which is a calculated one from the Materials Project"}, "ground_state": {"method": "r²SCAN+rVV10", "program": "our DFT code", "energy_above_hull_meV_per_atom": 55}, "repeats": [{"of": "a random alloy's supercell", "report": ["VASP and our DFT code each calculated the alloy's cell and its end members' again in r²SCAN+rVV10, with the atoms held. The cell had fewer k-points than for its values, whose error the two codes share.", "VASP's mixing energy is 0.4 meV per atom lower, and its forces on the cell differ by up to 0.02 eV/Å."], "run_times": {"this_calculation": ["Our DFT code, r²SCAN+rVV10 single point (60 atoms, 3×3×3 k-mesh): 1.9 min on 16 vCPUs (AMD EPYC).", "Our DFT code, r²SCAN+rVV10 single point, 2 runs (2 atoms): 7 s (9×9×9 k-mesh) and 8 s (16×16×16 k-mesh) on 4 vCPUs (AMD EPYC)."]}}], "notes_on_the_results": {"notes": ["The cell has no gap in r²SCAN+rVV10, so HSE06 wasn't run.", "By a learned potential, HgTe would distort in this structure and gain 65 meV per atom. Its energy and volume leave that out, while the alloy's cell was free to distort, so the mixing energy may be too low, and the departure from Vegard's law may be the distortion's.", "Among measured and predicted phases the hull is of GeTe (R-3m) and HgTe (F-43m), and lies 49 meV per atom below the end members in this structure, from which the mixing energy is taken.", "The mixing energy takes the end members on their usual meshes, and would be 5.1 meV per atom with them on the cell's own k-points. In our tests on small cells of metals, the k-points left errors of up to 4 meV per atom in the mixing energy.", "The structure is the supercell's average, in GeTe's symmetry, and the atoms lie up to 0.28 Å from its sites. A learned potential took the relaxation's first steps, and DFT finished it.", "The formation energy is relative to diamond Ge, solid Hg and trigonal Te."]}, "run_times": {"this_property": ["Our DFT code, r²SCAN+rVV10 single point, 9 runs (2 atoms): from 4 s (196 k-points, spin-polarised) to 35 s (1,920 k-points) on 4 vCPUs, summing to 97 s.", "Our DFT code, r²SCAN+rVV10 single point (60 atoms, 4×4×4 k-mesh): 3.8 min on 16 vCPUs (AMD EPYC).", "Our DFT code, r²SCAN+rVV10 relaxation, 6 runs (2 atoms): from 7 s (7×7×7 k-mesh, 8 steps) to 25 s (12×12×12 k-mesh, 6 steps) on 4 vCPUs, summing to 75 s.", "Our DFT code, r²SCAN+rVV10 relaxation (60 atoms, 3×3×3 k-mesh, 4 steps): 4.0 min on 16 vCPUs (AMD EPYC).", "Our DFT code, r²SCAN+rVV10 single point with band energies, 4 runs (2 atoms): from 7 s (432 k-points, bands at 11 k-points) to 11 s (432 k-points, bands at 249 k-points) on 4 vCPUs, summing to 33 s.", "Our DFT code, r²SCAN+rVV10+SOC single point with band energies (2 atoms, 6×6×6 k-mesh, bands at 10 k-points): 8 s on 4 vCPUs (Intel Xeon Platinum 8259CL).", "The learned potential PET-MAD, first guess at the structure, which DFT may not use (2 atoms): 8 s on 4 vCPUs (AMD EPYC).", "The learned potential PET-MAD, relaxations of the shaken end members, with the choice of their supercell (60 atoms): 1.8 min on 4 vCPUs (Intel Xeon).", "icet and the learned potential PET-MAD, search for a special quasirandom structure, and its relaxation to start DFT from (60 atoms): 64 s on 4 vCPUs (Intel Xeon).", "Our DFT code, r²SCAN+rVV10 relaxation, unconverged (60 atoms, 3×3×3 k-mesh, 6 steps): 6.6 min on 16 vCPUs (AMD EPYC).", "Together these used 4.3 vCPU-hours.", "Of these, the runs added for a random alloy's supercell (methods run: r²SCAN+rVV10, a learned potential) used 4.3 vCPU-hours.", "A calculation may also rest on runs that weren't added for it.", "Its runs, timed or not, include those on its pure end members."]}}